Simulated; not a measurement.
{"step": "the O vacancy + H₂ → 2 H on its cations", "site": "a vacancy of O", "place": "1.0 Å into the amorphous Al₂O₃ from interface 1, the upper As-terminated (001) face of In₀.₅Ga₀.₅As under Al₂O₃", "stack": "Al₂O₃ on As-terminated In₀.₅Ga₀.₅As(001)", "series": ["the reactions of one O vacancy (at O246, a vacancy of O) in a stack of Al₂O₃ on As-terminated In₀.₅Ga₀.₅As(001), by the reagent", "the step the O vacancy + H₂ → 2 H on its cations, at the O vacancy of amorphous Al₂O₃ in a stack of Al₂O₃ on As-terminated In₀.₅Ga₀.₅As(001), by its depth at interface 1, the upper As-terminated (001) face of In₀.₅Ga₀.₅As under Al₂O₃"], "model": "The clean cell has 247 atoms and is 11.8 × 11.7 Å in the plane. It repeats 20 Å of In₀.₅Ga₀.₅As and 12 Å of amorphous Al₂O₃, with no vacuum. The cell is a periodic stack of 20 Å of In₀.₅Ga₀.₅As(001), at its own r²SCAN lattice in the plane, and 12 Å of amorphous Al₂O₃, of about 3.2 g/cm³. The alloy is ordered, with In and Ga in alternate planes that are normal to the interface. The channel's two faces have 13 As–Al and 4 As–H bonds, and 4 As–As between their own atoms. The film has just enough oxygen to close every shell. The learned potentials NEP89 and PET-MAD melted the film and cooled it over about 110 ps, with restraints that kept the faces' chosen bonds, the layers and a small dipole, and kept it from crystallising. It was chosen from several such quenches for a clean gap and a weak field in the channel, in r²SCAN. r²SCAN made and undid 12 defects in it, to let it settle, and relaxed its atoms and its period. A real interface has many local structures, and this is only one model. Its faces' As was allowed to bond to the film's metal but not to O, which sets a large dipole. Seven As atoms there are threefold. In HSE06 the film's bands, and probably its defects' levels with them, lie 1.7 eV lower against the channel than on a cation-terminated (001) face, and the barrier for electrons is 1.1 eV in place of 2.8. Measured barriers are nearer the latter.", "method": "Plane-wave PAW DFT in our DFT code, with waves that fade out about a cutoff of 510 eV and end at 561, the one k-point (¼, ¼, ¼) and 0.01 eV of Gaussian smearing. A model of springs sketched routes for this step, with its possible partners and the sides from which they meet. PET-MAD and another learned potential followed those, and proposed 2 routes. The meta-GGA r²SCAN took a single point at each one's top, and relaxed the ends of each, with all atoms free in a fixed lattice. It ran a climbing-image nudged elastic band of five inner images on 1 of them. The screened hybrid HSE06 then relaxed that route's ends and band again. The values in the double range-separated hybrid HISS are single points on HSE06's structures. The values in r²SCAN+rVV10 and the GGA RPBE are single points on r²SCAN's structures. The periodic images of each stage's fitted dipole are removed by this study's own model of layered dielectrics. Every functional's start, top and end were solved with a search for lower electronic states. This is one step at one site of one model, and another mechanism can be lower. The energies have no vibrations, tunnelling or temperature.", "known_errors": "Against 10 measured activation energies of H₂'s reaction with dangling bonds and of the H's loss, with zero-point terms, HSE06 was 0.35 eV off on average (16% of their size). That missed our marks, but beat predicting no change between like cases. The others' mean misses were: HISS 0.36 eV (17%), r²SCAN 0.39 eV (18%). At the Si and Ge of a channel, its barriers counted from H₂ in the gas were on average 0.33 eV too low (21%), and its energies to free an H atom 0.48 eV too high (18%). Some of the measured barriers count from H₂ dissolved in the oxide, which could move that first error by 0.1 eV (6%) either way. Those are all in Si, SiGe, SiC or SiO₂, and no other material's, passivant's or step's energy was checked. In 162 cases drawn at random, a wider search from another seed found a top over 0.1 eV lower in r²SCAN for 11, by up to 1.05 eV (65% of its barrier). In 124 cases, VASP's r²SCAN barrier on the same structures differed by 0.01 eV on average (0.9%). A site alone was relaxed once from the clean stack's structure, with no search for lower forms. ", "notes": ["In r²SCAN another route's end, with the products placed otherwise, lies 0.14 eV under this one's, so the barrier from there is that much higher."], "conventions": "The reaction energy is the end's less the start's. Each is this route's own local minimum, with the reactants or the products side by side, and their lowest form can lie well under it. Atoms keep their numbers in the clean stack, but for added ones and the site's own H, which follow those, and z runs across the layers. Each near atom is given in one periodic image, so a bond may cross the cell's edge. An IAO charge is an atom's charge in our DFT code's intrinsic atomic orbitals.", "bonds_in_HSE06": {"broken": ["H248–H249"], "formed": ["Al114–H248", "Al171–H249", "Al180–H249"]}, "barrier_eV": {"HSE06": 0.63, "HISS": 0.7}, "reverse_barrier_eV": {"HSE06": 1.32, "HISS": 1.54}, "reaction_energy_eV": {"HSE06": -0.69, "HISS": -0.84}, "agreement_of_the_functionals": {"spread_of_the_barrier": "0.18 eV, or 29% of HSE06's barrier", "all_give_the_reaction_energy_one_sign": true}, "paths": {"HSE06": {"distance_along_it_angstrom": [0.0, 0.63, 1.29, 2.21, 2.91, 3.59, 4.29], "uncorrected_energy_eV": [0.0, 0.01, 0.1, 0.63, -0.37, -0.65, -0.69], "lengths_angstrom": {"Al114–H248": [2.44, 2.55, 2.31, 1.8, 1.63, 1.61, 1.59], "Al171–H248": [4.2, 4.4, 4.23, 3.8, 3.92, 3.67, 3.29], "Al171–H249": [4.29, 3.95, 3.68, 3.01, 2.57, 1.98, 1.89], "Al180–H249": [3.12, 2.81, 2.61, 2.05, 1.62, 1.61, 1.6], "H248–H249": [0.76, 0.75, 0.77, 1.02, 1.76, 2.0, 1.85]}}}, "rates": {"about": "Estimates as (kT/h) exp(−barrier/kT), with any zero-point term above, and with no entropy or tunnelling. They are for atoms that already lie as at that end, so the supply of a reactant isn't in them. A barrier under 0.15 eV has none, nor has a path with no top between its ends, or an end that is held or that lies over a dip. The isotope ratio is from the harmonic partition functions of the modes above. An error of 0.1 eV is a factor of 18 at 125 °C, and of 6 at 400 °C.", "forward at 125 °C": {"log10_per_second": {"HSE06": 5.6, "HISS": 4.7}, "spread_in_decades": 2.3, "rate_over_that_with_D_for_every_moving_H": 2.6}, "forward at 400 °C": {"log10_per_second": {"HSE06": 8.8, "HISS": 8.3}, "spread_in_decades": 1.3, "rate_over_that_with_D_for_every_moving_H": 2.2}, "reverse at 125 °C": {"log10_per_second": {"HSE06": -2.8, "HISS": -5.5}, "spread_in_decades": 5.4, "rate_over_that_with_D_for_every_moving_H": 2.2}, "reverse at 400 °C": {"log10_per_second": {"HSE06": 3.9, "HISS": 2.2}, "spread_in_decades": 3.2, "rate_over_that_with_D_for_every_moving_H": 1.7}}, "electrons_in_HSE06": {"gap of In₀.₅Ga₀.₅As, eV": 0.52, "start": {"iao_charges": {"H248": -0.02, "H249": 0.03, "Al180": 0.98, "Al114": 0.74, "Al171": 0.96}}, "top": {"iao_charges": {"H248": -0.15, "H249": 0.02, "Al180": 0.96, "Al114": 0.92, "Al171": 0.95}, "localised orbitals over the valence edge of In₀.₅Ga₀.₅As": [{"eV": -0.6, "spin": "both", "filling": 1.0, "largest_shares": {"H248": 0.08, "Al180": 0.07, "H249": 0.07, "As103": 0.06}}]}, "end": {"iao_charges": {"H248": -0.23, "H249": -0.22, "Al180": 1.24, "Al114": 0.86, "Al171": 1.01}}}, "ends_in_HSE06": {"start": [{"atom": "H248", "bonds_angstrom": {"H249": 0.756}}, {"atom": "H249", "bonds_angstrom": {"H248": 0.756}}, {"atom": "Al180", "bonds_angstrom": {"O151": 1.809, "O128": 1.835, "O154": 1.855}, "bond_angles_degrees": [101.0, 105.5, 110.3]}, {"atom": "Al114", "bonds_angstrom": {"O132": 1.808, "O191": 1.868, "As102": 2.628}, "bond_angles_degrees": [98.4, 106.6, 120.1]}, {"atom": "Al171", "bonds_angstrom": {"O145": 1.762, "O151": 1.857, "O191": 1.886, "As103": 2.419}, "bond_angles_degrees": [99.7, 100.6, 101.5, 112.9, 117.9, 119.3]}], "end": [{"atom": "H248", "bonds_angstrom": {"Al114": 1.587}}, {"atom": "H249", "bonds_angstrom": {"Al180": 1.601, "Al171": 1.887}, "bond_angles_degrees": [101.5]}, {"atom": "Al180", "bonds_angstrom": {"H249": 1.601, "O128": 1.753, "O151": 1.764, "O154": 1.804}, "bond_angles_degrees": [87.3, 103.6, 106.8, 116.3, 118.1, 120.1]}, {"atom": "Al114", "bonds_angstrom": {"H248": 1.587, "O132": 1.825, "O191": 1.885, "As102": 2.529}, "bond_angles_degrees": [85.3, 91.9, 109.0, 117.7, 122.8, 131.1]}, {"atom": "Al171", "bonds_angstrom": {"O145": 1.77, "H249": 1.887, "O151": 1.903, "O191": 1.919, "As103": 2.422}}]}, "near_atoms_in_HSE06_angstrom": {"start": {"H249": [-0.18, -1.01, -1.09], "H248": [0.56, -0.86, -1.15], "Al114": [1.48, 0.77, 0.41], "Al180": [-1.29, 0.8, 1.2], "O148": [-0.79, -2.14, 1.13], "O132": [1.83, 0.03, 2.03], "O154": [-0.66, 0.21, 2.84], "Al171": [0.02, 3.02, 0.36], "O191": [1.78, 2.56, 0.86], "Al236": [0.58, -3.18, 0.63], "O128": [-3.02, 0.25, 0.96], "As98": [-2.43, -1.52, -1.85], "O151": [-1.39, 2.58, 1.49], "In95": [-1.44, 0.66, -3.03], "Al213": [-0.71, -1.59, 2.89], "As102": [3.05, -0.44, -1.31], "As103": [-0.35, 2.89, -2.02], "O116": [2.25, -2.58, 0.95], "Al157": [1.02, 0.97, 3.35], "Al158": [2.44, -1.59, 2.45], "Al135": [-3.88, -0.97, -0.12], "As101": [0.43, -3.7, -1.8], "Ga94": [1.83, -2.11, -3.08], "As85": [0.41, -0.64, -4.5], "O145": [0.06, 4.77, 0.56], "Al210": [2.93, 3.31, 2.09], "Al119": [-2.71, 3.38, 2.43], "Al200": [-4.72, 0.92, 1.48], "O170": [-4.23, 2.6, 1.83], "Al225": [1.47, 5.78, 0.94], "Al117": [-1.23, -5.8, 1.1]}, "top, those over 0.1 Å from the start": {"H249": [0.0, 0.0, 0.0], "H248": [0.65, -0.68, -0.38], "Al114": [1.61, 0.67, 0.33], "Al180": [-1.42, 0.81, 1.24], "O191": [1.74, 2.46, 0.84], "As98": [-2.34, -1.5, -1.77], "As102": [3.13, -0.41, -1.38]}, "end, those over 0.1 Å from the start": {"H249": [-0.51, 1.11, 0.29], "H248": [0.61, -0.11, -0.55], "Al114": [1.78, 0.61, 0.25], "Al180": [-1.61, 0.92, 1.43], "Al171": [-0.13, 2.95, 0.42], "O191": [1.66, 2.39, 0.85], "O128": [-3.18, 0.24, 1.04], "As98": [-2.34, -1.49, -1.73], "O151": [-1.56, 2.67, 1.65], "In95": [-1.32, 0.67, -2.95], "As102": [3.32, -0.48, -1.43], "As101": [0.47, -3.59, -1.82], "Ga94": [1.92, -2.01, -3.05], "O145": [-0.03, 4.7, 0.65], "Al210": [2.85, 3.24, 2.06], "Al119": [-2.93, 3.47, 2.5], "Al200": [-4.86, 0.89, 1.49], "O170": [-4.36, 2.56, 1.85], "Al225": [1.38, 5.74, 0.95], "Al117": [-1.32, -5.82, 1.08]}}, "run_times": ["r²SCAN relaxation in our DFT code (247 atoms): 162 s on 16 vCPUs (AMD EPYC).", "r²SCAN single point with a search for lower states in our DFT code (247 atoms): 108 s on 32 vCPUs (AMD EPYC).", "sketches of the reaction's routes from a model of springs, 2 runs: 5 to 6 s each on 2 vCPUs (AMD EPYC, Intel Xeon).", "searches for saddles and their ends with a learned potential, and not DFT, 2 runs (248 atoms): 12 s each on one shared H100.", "r²SCAN single point in our DFT code, 4 runs (248 atoms): 78 to 372 s each on 16 vCPUs (AMD EPYC, Intel Xeon).", "r²SCAN relaxation of a reaction's end in our DFT code, 4 runs (248 atoms): 189 to 466 s each on 16 vCPUs (AMD EPYC, AMD EPYC 9755, Intel Xeon).", "search of the reaction's routes with the learned potential PET-MAD, 2 runs (248 atoms): 853 to 1,344 s each on 16 vCPUs (AMD EPYC, Intel Xeon).", "r²SCAN relaxation of a reaction's end in our DFT code, 5 runs (246 to 248 atoms): 12 to 21 s each on one H100.", "r²SCAN elastic band in our DFT code, 2 runs (248 atoms): 64 to 84 s each on one H100.", "r²SCAN single point with a search for lower states in our DFT code, 4 runs (246 to 248 atoms): 15 to 27 s each on one H100.", "HSE06 relaxation in our DFT code (247 atoms): 280 s on 32 vCPUs (AMD EPYC).", "HSE06 single point with a search for lower states in our DFT code (247 atoms): 54 s on one H200.", "HSE06 relaxation of a reaction's end in our DFT code, 3 runs (246 to 248 atoms): 25 to 27 s each on one H100.", "HSE06 elastic band in our DFT code (248 atoms): 148 s on one H100.", "HSE06 single point with a search for lower states in our DFT code, 4 runs (246 to 248 atoms): 52 to 61 s each on one H100.", "HISS single point with a search for lower states in our DFT code, 4 runs (246 to 248 atoms): 67 to 109 s each on one H100.", "HISS single point with a search for lower states in our DFT code (247 atoms): 81 s on one H200.", "RPBE single point with a search for lower states in our DFT code, 4 runs (246 to 248 atoms): 13 to 15 s each on one H100.", "RPBE single point with a search for lower states in our DFT code (247 atoms): 78 s on 32 vCPUs (AMD EPYC).", "r²SCAN+rVV10 single point with a search for lower states in our DFT code, 4 runs (246 to 248 atoms): 14 to 24 s each on one H100.", "r²SCAN+rVV10 single point with a search for lower states in our DFT code (247 atoms): 88 s on 32 vCPUs (AMD EPYC).", "r²SCAN displacements of hydrogen in our DFT code, 3 runs (248 atoms): 746 to 1,653 s each on 16 vCPUs (Intel Xeon)."]}